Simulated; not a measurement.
{"reaction": "Zn(tBu)2 → ZnH(tBu) + Me2C=CH2", "what": "β-Hydride elimination from tBu in bis(tert-butyl)zinc, in the gas", "ligands": {"tBu": "tert-butyl"}, "about": "Each species is calculated as one uncharged molecule in vacuum, in its lowest form found, whatever its form in a real solid, liquid or vapour. Molecules are chosen to fill series, and some have never been made.", "series": ["β-Hydride elimination from tBu in M(tBu)2, in the gas", "β-Hydride elimination from X in ZnX2, in the gas", "β-Hydride elimination from tBu in Zn(tBu)Z, in the gas"], "method": {"program": "The DFT code, in Gaussian basis sets, with all electrons and scalar relativity (X2C).", "structures": "Shapes, conformers and spins were searched with the learned potential OrbMol-v2. The lowest few of each spin were then relaxed in PBE0-D3(BJ), which also gave the harmonic vibrations. That used x2c-TZVPPall on C and H, and the energies' basis on other atoms.", "energies": "Single points on those structures, each with a search for lower electronic states, in x2c-TZVPPall (quadruple zeta from K on) with added diffuse functions, and with no counterpoise correction. Open shells are unrestricted, and so is a singlet where that lowers it. Each species has the spin that is lowest in ωB97M-V, which is the main method. ωB97M(2) is a double hybrid.", "CCSD(T)": "On restricted Hartree–Fock orbitals, in x2c-TZVPPall, plus MP2's change on going to x2c-QZVPPall with added diffuse functions. Hf to Hg instead have cc-pwCVTZ-PP and cc-pwCVQZ-PP, with core potentials. The valence is correlated, with any shells just under it, and the rest is frozen. It isn't extrapolated to a complete basis.", "thermal_terms": "An ideal gas at 1 bar, of rigid rotors with PBE0-D3(BJ)'s unscaled harmonic vibrations. The entropy of modes under about 100 cm⁻¹ is damped by Grimme's formula. Only one conformer counts, so entropies and free energies of floppy molecules are rough. All the methods share these terms, and the spin–orbit shift.", "charges_and_bond_orders": "Intrinsic charges and spin populations come from the DFT code's own form of intrinsic atomic orbitals, and bond orders are Wiberg–Mayer indices in similar orbitals.", "spin_orbit_coupling": "Only degenerate radicals' first-order lowering is counted, from their PBE0 orbitals, or for a free atom from the DFT code's built-in PBE atom."}, "check_against_measurements": "This kind of step is unchecked, as the check had no such case. On 16 measured enthalpies of reductive elimination (of H2, CH4, SiH4 or a halogen, mostly from groups 13 and 14), ωB97M-V is off by a mean of 11 kJ/mol (3.7%), and passes the marks that were set beforehand.", "check_of_the_search": "Of 139 random reactions that were searched again, with 2.5 times the effort and other random starts, 0 of 263 species and 2 of 32 saddles came out over 4 kJ/mol lower. The largest fall in a barrier was 41 kJ/mol (13%). The reaction enthalpies moved by a mean of 0.1 kJ/mol (0.04%). That leaves out 1 whose repeat hadn't ended.", "products_less_reactants": {"enthalpy_at_298_K_kJ_per_mol": {"ωB97M-V": 67.7, "PBE0-D3(BJ)": 79.3, "r²SCAN-D4": 73.4, "ωB97M(2)": 75.1, "CCSD(T)": 81.5}, "agreement": "The 5 values agree on its sign. They span 14 kJ/mol, or 20% of ωB97M-V's.", "its_parts_kJ_per_mol": {"ωB97M-V electronic energy": 83.2, "spin–orbit shift": 0.0, "PBE0-D3(BJ) zero-point energy": -15.6, "heating to 298 K": 0.1}, "PBE0-D3(BJ)_entropy_at_298_K_J_per_mol_K": 166, "ωB97M-V_Gibbs_energy_at_1_bar_kJ_per_mol": {"298 K": 18, "500 K": -18, "700 K": -54}, "D3(BJ)_dispersion's_part_of_PBE0's_value_kJ_per_mol": 12.3}, "barrier": {"path": "One step, in the reactant's spin, in which a hydrogen moves from the ligand's β carbon to the centre, through a four-membered ring. No other mechanism was searched, and one may be faster.", "search": "It's the lowest found in 24 tries with the learned potential OrbMol-v2, refined in PBE0-D3(BJ). Only the potential's own saddle, which lies close by, was followed downhill to both sides.", "check_against_measurements": "This reaction counts as unchecked, as the check had too few cases like it. A check on 9 measured activation energies (of β-hydride elimination from alkyls of B, Al and Ga, and of the decay of SiH4, Si2H6 and GeH4) missed its marks, as only 5 gave a saddle in PBE0. With ωB97M-V added for such saddles, 9 of the same cases give one, and ωB97M-V is off by a mean of 10 kJ/mol (6.3%), and most on Si2H6, whose saddle lies under its products. Its changes between like molecules are 83% off, and too few are clear for a verdict.", "from_the_separate_reactants_to_the_saddle_without_tunnelling": {"enthalpy_at_298_K_kJ_per_mol": {"ωB97M-V": 187.9, "PBE0-D3(BJ)": 181.7, "r²SCAN-D4": 169.9, "ωB97M(2)": 190.5, "CCSD(T)": 188.2}, "agreement": "The 5 values agree on its sign. They span 21 kJ/mol, or 11% of ωB97M-V's.", "its_parts_kJ_per_mol": {"ωB97M-V electronic energy": 202.6, "spin–orbit shift": 0.0, "PBE0-D3(BJ) zero-point energy": -14.1, "heating to 298 K": -0.5}, "PBE0-D3(BJ)_entropy_at_298_K_J_per_mol_K": 10, "ωB97M-V_Gibbs_energy_at_1_bar_kJ_per_mol": {"298 K": 185, "500 K": 183, "700 K": 181}, "D3(BJ)_dispersion's_part_of_PBE0's_value_kJ_per_mol": -2.4}, "saddle_in_PBE0-D3(BJ)": {"imaginary_wavenumber_cm⁻¹": 900, "breaking": [{"bond": "C–H", "length_Å": 1.612, "order": 0.47}, {"bond": "Zn–C", "length_Å": 2.089, "order": 0.19}], "forming": [{"bond": "Zn–H", "length_Å": 1.674, "order": 0.15}], "moving_hydrogen's_intrinsic_charge_e": -0.34, "centre's_intrinsic_charge_e": 1.3, "atoms_Å": "Zn 0.000 0.000 0.000; C -0.444 -2.961 0.268; C -0.479 -1.706 1.106; C -1.653 -0.895 1.054; C 0.277 -1.779 2.410; H -0.912 -3.807 0.792; H 0.579 -3.262 0.029; H -0.975 -2.839 -0.680; H -1.971 -0.366 1.947; H -2.483 -1.204 0.426; H -1.575 0.505 0.258; H -0.147 -2.542 3.078; H 0.256 -0.831 2.953; H 1.327 -2.041 2.256; C 2.388 1.511 0.145; C 1.571 0.757 -0.901; C 2.415 -0.376 -1.474; C 1.176 1.712 -2.018; H 2.712 0.862 0.963; H 1.834 2.348 0.577; H 3.295 1.927 -0.318; H 2.740 -1.077 -0.701; H 3.318 0.031 -1.951; H 1.877 -0.946 -2.235; H 0.595 1.215 -2.798; H 0.583 2.551 -1.647; H 2.076 2.127 -2.495"}}, "rates": {"method": "Transition-state theory for this one path, with no tunnelling or recrossing. It's capped where the step or its reverse would outrun the collisions of hard spheres 5 Å across. It's the forward rate alone, in the high-pressure limit, so a small molecule at a reactor's pressure can be far slower, and a surface far faster. The rates aren't checked against measurements, and an error of 10 kJ/mol changes one 8-fold at 300 °C. The methods share their entropies, whose error can be tenfold too, and isn't in the spread.", "200 °C": {"log10_of_the_rate_per_s": {"ωB97M-V": -7.2, "PBE0-D3(BJ)": -6.5, "r²SCAN-D4": -5.2, "ωB97M(2)": -7.5, "CCSD(T)": -7.3}, "spread_across_methods_in_powers_of_ten": 2.3, "in_ωB97M-V": {"set_by": "the saddle", "ΔH_kJ_per_mol": 188, "log10_of_the_prefactor_of_exp(−ΔH/RT)_per_s": 13.5}}, "300 °C": {"log10_of_the_rate_per_s": {"ωB97M-V": -3.5, "PBE0-D3(BJ)": -3.0, "r²SCAN-D4": -1.9, "ωB97M(2)": -3.8, "CCSD(T)": -3.6}, "spread_across_methods_in_powers_of_ten": 1.9, "in_ωB97M-V": {"set_by": "the saddle", "ΔH_kJ_per_mol": 187, "log10_of_the_prefactor_of_exp(−ΔH/RT)_per_s": 13.6}}, "400 °C": {"log10_of_the_rate_per_s": {"ωB97M-V": -0.9, "PBE0-D3(BJ)": -0.4, "r²SCAN-D4": 0.5, "ωB97M(2)": -1.1, "CCSD(T)": -0.9}, "spread_across_methods_in_powers_of_ten": 1.6, "in_ωB97M-V": {"set_by": "the saddle", "ΔH_kJ_per_mol": 187, "log10_of_the_prefactor_of_exp(−ΔH/RT)_per_s": 13.6}}}, "species": [{"species": "Zn(tBu)2", "name": "bis(tert-butyl)zinc", "formula": "C8H18Zn", "spin": "singlet", "starts_relaxed": {"by the learned potential": 32, "by DFT, until clearly higher": 1}, "in_PBE0-D3(BJ)": {"bonds_to_the_centre": [{"ligand": "tBu", "count": 2, "distances_Å": {"Zn–C": 1.967}, "bond_order": 0.5, "relaxed_force_constant_N_per_m": 196, "ligand's_intrinsic_charge_e": -0.56}], "angles_degrees": {"C–Zn–C": [180]}, "centre's_charge_e": {"intrinsic": 1.1, "Bader": 0.78}, "dipole_moment_D": 0.0, "highest_filled_level_eV": -5.98, "orbital_gap_eV": 5.61, "zero_point_energy_kJ_per_mol": 630.9, "entropy_at_298_K_J_per_mol_K": 467, "strongest_harmonic_infrared_bands_[cm⁻¹,km/mol]": [[836, 34], [1497, 59], [2981, 467], [3064, 167], [3098, 172]], "atoms_Å": "Zn 0.000 0.000 0.000; C -1.372 -2.511 0.227; C -1.238 -1.184 0.968; C -2.611 -0.525 1.063; C -0.712 -1.447 2.375; H -2.064 -3.178 0.762; H -0.417 -3.038 0.147; H -1.767 -2.384 -0.784; H -2.579 0.424 1.605; H -3.311 -1.180 1.603; H -3.048 -0.331 0.080; H -1.401 -2.108 2.922; H -0.616 -0.529 2.961; H 0.265 -1.939 2.367; C 1.984 2.073 0.024; C 1.238 1.184 -0.966; C 2.249 0.349 -1.746; C 0.462 2.065 -1.941; H 2.577 1.494 0.737; H 1.307 2.713 0.598; H 2.680 2.737 -0.509; H 2.851 -0.289 -1.092; H 2.947 1.003 -2.289; H 1.770 -0.295 -2.488; H -0.077 1.479 -2.690; H -0.266 2.704 -1.433; H 1.150 2.729 -2.485"}}, {"species": "ZnH(tBu)", "name": "(tert-butyl)hydridozinc", "formula": "C4H10Zn", "spin": "singlet", "starts_relaxed": {"by the learned potential": 24, "by DFT, until clearly higher": 1}, "in_PBE0-D3(BJ)": {"bonds_to_the_centre": [{"ligand": "H", "count": 1, "distances_Å": {"Zn–H": 1.532}, "bond_order": 0.53, "relaxed_force_constant_N_per_m": 213, "ligand's_intrinsic_charge_e": -0.51}, {"ligand": "tBu", "count": 1, "distances_Å": {"Zn–C": 1.963}, "bond_order": 0.47, "relaxed_force_constant_N_per_m": 202, "ligand's_intrinsic_charge_e": -0.55}], "angles_degrees": {"C–Zn–H": [180]}, "centre's_charge_e": {"intrinsic": 1.06, "Bader": 0.76}, "dipole_moment_D": 0.41, "highest_filled_level_eV": -6.6, "orbital_gap_eV": 6.14, "zero_point_energy_kJ_per_mol": 332.1, "entropy_at_298_K_J_per_mol_K": 343, "strongest_harmonic_infrared_bands_[cm⁻¹,km/mol]": [[488, 123], [1911, 321], [2986, 181], [3066, 86], [3099, 87]], "atoms_Å": "Zn 0.000 0.000 0.000; H -0.366 -0.869 1.207; C 1.576 2.094 -1.162; C 0.471 1.114 -1.546; C -0.752 1.900 -2.011; C 0.962 0.233 -2.691; H 2.489 1.586 -0.841; H 1.843 2.722 -2.025; H 1.271 2.770 -0.358; H -1.572 1.247 -2.322; H -1.136 2.569 -1.236; H -0.494 2.527 -2.878; H 1.227 0.854 -3.560; H 1.855 -0.338 -2.422; H 0.201 -0.477 -3.025"}}, {"species": "Me2C=CH2", "name": "isobutene", "formula": "C4H8", "smiles": "C=C(C)C", "spin": "singlet"}], "run_times": ["search over shapes, conformers and spins, with the learned potential OrbMol-v2, 3 runs (12 to 27 atoms): 18 to 154 s each on 4 vCPUs (AMD EPYC, Intel Xeon).", "PBE0-D3(BJ) relaxations and vibrations, in the DFT code (27 atoms): 123 s on 16 vCPUs (AMD EPYC).", "single points in four functionals, with PBE0's charges and bond orders, in the DFT code, 2 runs (27 atoms): 121 to 126 s each on 16 vCPUs (AMD EPYC).", "PBE0-D3(BJ) relaxations and vibrations, in the DFT code, 2 runs (12 to 15 atoms): 16 to 149 s each on 4 vCPUs (AMD EPYC).", "single points in four functionals, with PBE0's charges and bond orders, in the DFT code, 2 runs (12 to 15 atoms): 53 to 147 s each on 4 vCPUs (AMD EPYC).", "CCSD(T) in a triple-zeta basis, and MP2 in a quadruple-zeta one, in the DFT code, 2 runs (27 atoms): 34 to 35 s each on one H200.", "CCSD(T) in a triple-zeta basis, and MP2 in a quadruple-zeta one, in the DFT code (15 atoms): 146 s on 16 vCPUs (AMD EPYC).", "CCSD(T) in a triple-zeta basis, and MP2 in a quadruple-zeta one, in the DFT code (12 atoms): 16 s on 8 vCPUs (AMD EPYC).", "search for the saddle point, with the learned potential OrbMol-v2 (27 atoms): 407 s on 4 vCPUs (AMD EPYC).", "PBE0-D3(BJ) saddle search and vibrations, in the DFT code (27 atoms): 134 s on 16 vCPUs (AMD EPYC)."]}